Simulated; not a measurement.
{"series": "on α-cristobalite SiO₂(101) with 4.9 single silanols per nm²: MCl₄ binds at O–H and loses Cl as HCl, helped by one NH₃ from the gas, which leaves bound to the hydrogen halide", "what_changes": "the central atom M", "about": "These values are gathered from the members' own records, and the series may have further members that aren't given here. A pair of members is compared in the methods that have both. The methods disagree on it if two put it in opposite orders, each by more than any stated margin, and it's otherwise too close to tell if one is within that margin. Signs are counted likewise. A percentage is null where the mean size is within the margin. Agreement between methods doesn't show that they're right.", "quantities": [{"quantity": "the barrier from the lowest earlier minimum on the surface to the saddle, in eV", "methods_and_checks": ["Plane-wave PAW DFT on slabs in VASP 6.6.1, with no zero-point terms. A learned potential proposed the structures, r²SCAN+rVV10 converged them, and any other method is a single point on those. This sort of step missed our check against measurements. Against 4 measured apparent activation energies, of silanes with silica's OH and of water with Al–CH₃, with zero-point terms added, r²SCAN+rVV10 was off by 0.27 eV on average (31% of their mean size), and too low in 2. On the same structures the error was 0.26 eV (30%) in HSE06-D3(BJ), 0.28 eV (33%) in rev-vdW-DF2, 0.48 eV (56%) in RPBE. Of 5 differences over 0.3 eV between those cases, r²SCAN+rVV10 had the right sign in 3, and was off by 0.45 eV (55%) on average. One reference was measured in supercritical CO₂, and one is our slope through two measured rates. No barrier of a metal precursor, or on a nitride, was checked. As a rough test of energies, one molecule's ligand exchanges in r²SCAN+rVV10 released this share of a whole cycle's measured heat, which includes the film's condensation: 72% for Al₂O₃. These checks, and any counts of repeated searches, are from calculations in our DFT code, another code. On our DFT code's structures for 81 cases, VASP's barriers and energies differed from that code's by a mean 0.016 eV in r²SCAN+rVV10 (1.4% of their mean size), by 0.009 eV or less in HSE06-D3(BJ) and RPBE (under 1%), and by 0.031 eV in rev-vdW-DF2 (3%). In the 38 quickest of 64 cases that were repeated whole, r²SCAN+rVV10's values differed by a median 0.013 eV (1%). But three of those searches ended with another path or site, and had values up to fourfold, or 1.5 eV, apart. RPBE has no dispersion term, so can put a state that dispersion binds, as it does a large adsorbed molecule, far too high. The methods' agreement is therefore also counted without it. A value “on a cluster” is a hybrid's on the slab, corrected to the named method on a cluster that is cut from it, and so isn't independent of that hybrid's."], "members": [{"member": "Ge", "r²SCAN+rVV10": 0.22, "CCSD(T) on a cluster": 0.27, "HSE06-D3(BJ)": 0.22, "rev-vdW-DF2": 0.22, "RPBE": 0.39, "ωB97M-V on a cluster": 0.19}, {"member": "Si", "r²SCAN+rVV10": 0.42, "CCSD(T) on a cluster": 0.45, "HSE06-D3(BJ)": 0.4, "rev-vdW-DF2": 0.39, "RPBE": 0.58, "ωB97M-V on a cluster": 0.38}], "agreement": {"margin": 0.03, "all methods but CCSD(T) on a cluster and RPBE and ωB97M-V on a cluster": {"on_each_member's_sign": {"agree": 2, "disagree": 0}, "on_each_pair's_order": {"agree": 1, "disagree": 0}}, "all methods": {"on_each_member's_sign": {"agree": 2, "disagree": 0}, "on_each_pair's_order": {"agree": 1, "disagree": 0}}, "HSE06-D3(BJ) against r²SCAN+rVV10": {"on_each_member's_sign": {"agree": 2, "disagree": 0}, "on_each_pair's_order": {"agree": 1, "disagree": 0}, "mean_difference": -0.01, "mean_absolute_difference_as_percent_of_the_mean_size": 3.1, "mean_absolute_difference_in_changes_between_members_as_percent_of_their_mean_size": 10.0}, "rev-vdW-DF2 against r²SCAN+rVV10": {"on_each_member's_sign": {"agree": 2, "disagree": 0}, "on_each_pair's_order": {"agree": 1, "disagree": 0}, "mean_difference": -0.015, "mean_absolute_difference_as_percent_of_the_mean_size": 4.7, "mean_absolute_difference_in_changes_between_members_as_percent_of_their_mean_size": 15.0}, "CCSD(T) on a cluster against r²SCAN+rVV10": {"on_each_member's_sign": {"agree": 2, "disagree": 0}, "on_each_pair's_order": {"agree": 1, "disagree": 0}, "mean_difference": 0.04, "mean_absolute_difference_as_percent_of_the_mean_size": 12.5, "mean_absolute_difference_in_changes_between_members_as_percent_of_their_mean_size": 10.0}, "RPBE against r²SCAN+rVV10": {"on_each_member's_sign": {"agree": 2, "disagree": 0}, "on_each_pair's_order": {"agree": 1, "disagree": 0}, "mean_difference": 0.165, "mean_absolute_difference_as_percent_of_the_mean_size": 51.6, "mean_absolute_difference_in_changes_between_members_as_percent_of_their_mean_size": 5.0}, "ωB97M-V on a cluster against r²SCAN+rVV10": {"on_each_member's_sign": {"agree": 2, "disagree": 0}, "on_each_pair's_order": {"agree": 1, "disagree": 0}, "mean_difference": -0.035, "mean_absolute_difference_as_percent_of_the_mean_size": 10.9, "mean_absolute_difference_in_changes_between_members_as_percent_of_their_mean_size": 5.0}}}, {"quantity": "the largest rise on the whole way from the reactants to the products, any desorption included, in eV", "methods_and_checks": ["Plane-wave PAW DFT on slabs in VASP 6.6.1, with no zero-point terms. A learned potential proposed the structures, r²SCAN+rVV10 converged them, and any other method is a single point on those. This sort of step missed our check against measurements. Against 4 measured apparent activation energies, of silanes with silica's OH and of water with Al–CH₃, with zero-point terms added, r²SCAN+rVV10 was off by 0.27 eV on average (31% of their mean size), and too low in 2. On the same structures the error was 0.26 eV (30%) in HSE06-D3(BJ), 0.28 eV (33%) in rev-vdW-DF2, 0.48 eV (56%) in RPBE. Of 5 differences over 0.3 eV between those cases, r²SCAN+rVV10 had the right sign in 3, and was off by 0.45 eV (55%) on average. One reference was measured in supercritical CO₂, and one is our slope through two measured rates. No barrier of a metal precursor, or on a nitride, was checked. As a rough test of energies, one molecule's ligand exchanges in r²SCAN+rVV10 released this share of a whole cycle's measured heat, which includes the film's condensation: 72% for Al₂O₃. These checks, and any counts of repeated searches, are from calculations in our DFT code, another code. On our DFT code's structures for 81 cases, VASP's barriers and energies differed from that code's by a mean 0.016 eV in r²SCAN+rVV10 (1.4% of their mean size), by 0.009 eV or less in HSE06-D3(BJ) and RPBE (under 1%), and by 0.031 eV in rev-vdW-DF2 (3%). In the 38 quickest of 64 cases that were repeated whole, r²SCAN+rVV10's values differed by a median 0.013 eV (1%). But three of those searches ended with another path or site, and had values up to fourfold, or 1.5 eV, apart. RPBE has no dispersion term, so can put a state that dispersion binds, as it does a large adsorbed molecule, far too high. The methods' agreement is therefore also counted without it. A value “on a cluster” is a hybrid's on the slab, corrected to the named method on a cluster that is cut from it, and so isn't independent of that hybrid's."], "members": [{"member": "Ge", "r²SCAN+rVV10": 1.38, "CCSD(T) on a cluster": 1.32, "HSE06-D3(BJ)": 1.33, "rev-vdW-DF2": 1.26, "RPBE": 0.39, "ωB97M-V on a cluster": 1.4}, {"member": "Si", "r²SCAN+rVV10": 1.24, "CCSD(T) on a cluster": 1.19, "HSE06-D3(BJ)": 1.21, "rev-vdW-DF2": 1.14, "RPBE": 0.58, "ωB97M-V on a cluster": 1.28}], "agreement": {"margin": 0.03, "all methods but CCSD(T) on a cluster and RPBE and ωB97M-V on a cluster": {"on_each_member's_sign": {"agree": 2, "disagree": 0}, "on_each_pair's_order": {"agree": 1, "disagree": 0}}, "all methods": {"on_each_member's_sign": {"agree": 2, "disagree": 0}, "on_each_pair's_order": {"agree": 0, "disagree": 1}}, "HSE06-D3(BJ) against r²SCAN+rVV10": {"on_each_member's_sign": {"agree": 2, "disagree": 0}, "on_each_pair's_order": {"agree": 1, "disagree": 0}, "mean_difference": -0.04, "mean_absolute_difference_as_percent_of_the_mean_size": 3.1, "mean_absolute_difference_in_changes_between_members_as_percent_of_their_mean_size": 14.3}, "rev-vdW-DF2 against r²SCAN+rVV10": {"on_each_member's_sign": {"agree": 2, "disagree": 0}, "on_each_pair's_order": {"agree": 1, "disagree": 0}, "mean_difference": -0.11, "mean_absolute_difference_as_percent_of_the_mean_size": 8.4, "mean_absolute_difference_in_changes_between_members_as_percent_of_their_mean_size": 14.3}, "CCSD(T) on a cluster against r²SCAN+rVV10": {"on_each_member's_sign": {"agree": 2, "disagree": 0}, "on_each_pair's_order": {"agree": 1, "disagree": 0}, "mean_difference": -0.055, "mean_absolute_difference_as_percent_of_the_mean_size": 4.2, "mean_absolute_difference_in_changes_between_members_as_percent_of_their_mean_size": 7.1}, "RPBE against r²SCAN+rVV10": {"on_each_member's_sign": {"agree": 2, "disagree": 0}, "on_each_pair's_order": {"agree": 0, "disagree": 1}, "mean_difference": -0.825, "mean_absolute_difference_as_percent_of_the_mean_size": 63.0, "mean_absolute_difference_in_changes_between_members_as_percent_of_their_mean_size": 235.7}, "ωB97M-V on a cluster against r²SCAN+rVV10": {"on_each_member's_sign": {"agree": 2, "disagree": 0}, "on_each_pair's_order": {"agree": 1, "disagree": 0}, "mean_difference": 0.03, "mean_absolute_difference_as_percent_of_the_mean_size": 2.3, "mean_absolute_difference_in_changes_between_members_as_percent_of_their_mean_size": 14.3}}}, {"quantity": "the saddle's energy from the gas, in eV", "methods_and_checks": ["Plane-wave PAW DFT on slabs in VASP 6.6.1, with no zero-point terms. A learned potential proposed the structures, r²SCAN+rVV10 converged them, and any other method is a single point on those. This sort of step missed our check against measurements. Against 4 measured apparent activation energies, of silanes with silica's OH and of water with Al–CH₃, with zero-point terms added, r²SCAN+rVV10 was off by 0.27 eV on average (31% of their mean size), and too low in 2. On the same structures the error was 0.26 eV (30%) in HSE06-D3(BJ), 0.28 eV (33%) in rev-vdW-DF2, 0.48 eV (56%) in RPBE. Of 5 differences over 0.3 eV between those cases, r²SCAN+rVV10 had the right sign in 3, and was off by 0.45 eV (55%) on average. One reference was measured in supercritical CO₂, and one is our slope through two measured rates. No barrier of a metal precursor, or on a nitride, was checked. As a rough test of energies, one molecule's ligand exchanges in r²SCAN+rVV10 released this share of a whole cycle's measured heat, which includes the film's condensation: 72% for Al₂O₃. These checks, and any counts of repeated searches, are from calculations in our DFT code, another code. On our DFT code's structures for 81 cases, VASP's barriers and energies differed from that code's by a mean 0.016 eV in r²SCAN+rVV10 (1.4% of their mean size), by 0.009 eV or less in HSE06-D3(BJ) and RPBE (under 1%), and by 0.031 eV in rev-vdW-DF2 (3%). In the 38 quickest of 64 cases that were repeated whole, r²SCAN+rVV10's values differed by a median 0.013 eV (1%). But three of those searches ended with another path or site, and had values up to fourfold, or 1.5 eV, apart. RPBE has no dispersion term, so can put a state that dispersion binds, as it does a large adsorbed molecule, far too high. The methods' agreement is therefore also counted without it. A value “on a cluster” is a hybrid's on the slab, corrected to the named method on a cluster that is cut from it, and so isn't independent of that hybrid's."], "members": [{"member": "Ge", "r²SCAN+rVV10": -1.03, "CCSD(T) on a cluster": -0.91, "HSE06-D3(BJ)": -1.07, "rev-vdW-DF2": -0.95, "RPBE": 0.24, "ωB97M-V on a cluster": -1.01}, {"member": "Si", "r²SCAN+rVV10": -0.8, "CCSD(T) on a cluster": -0.7, "HSE06-D3(BJ)": -0.87, "rev-vdW-DF2": -0.76, "RPBE": 0.43, "ωB97M-V on a cluster": -0.8}], "agreement": {"margin": 0.03, "all methods but CCSD(T) on a cluster and RPBE and ωB97M-V on a cluster": {"on_each_member's_sign": {"agree": 2, "disagree": 0}, "on_each_pair's_order": {"agree": 1, "disagree": 0}}, "all methods": {"on_each_member's_sign": {"agree": 0, "disagree": 2}, "on_each_pair's_order": {"agree": 1, "disagree": 0}}, "HSE06-D3(BJ) against r²SCAN+rVV10": {"on_each_member's_sign": {"agree": 2, "disagree": 0}, "on_each_pair's_order": {"agree": 1, "disagree": 0}, "mean_difference": -0.055, "mean_absolute_difference_as_percent_of_the_mean_size": 6.0, "mean_absolute_difference_in_changes_between_members_as_percent_of_their_mean_size": 13.0}, "rev-vdW-DF2 against r²SCAN+rVV10": {"on_each_member's_sign": {"agree": 2, "disagree": 0}, "on_each_pair's_order": {"agree": 1, "disagree": 0}, "mean_difference": 0.06, "mean_absolute_difference_as_percent_of_the_mean_size": 6.6, "mean_absolute_difference_in_changes_between_members_as_percent_of_their_mean_size": 17.4}, "CCSD(T) on a cluster against r²SCAN+rVV10": {"on_each_member's_sign": {"agree": 2, "disagree": 0}, "on_each_pair's_order": {"agree": 1, "disagree": 0}, "mean_difference": 0.11, "mean_absolute_difference_as_percent_of_the_mean_size": 12.0, "mean_absolute_difference_in_changes_between_members_as_percent_of_their_mean_size": 8.7}, "RPBE against r²SCAN+rVV10": {"on_each_member's_sign": {"agree": 0, "disagree": 2}, "on_each_pair's_order": {"agree": 1, "disagree": 0}, "mean_difference": 1.25, "mean_absolute_difference_as_percent_of_the_mean_size": 136.6, "mean_absolute_difference_in_changes_between_members_as_percent_of_their_mean_size": 17.4}, "ωB97M-V on a cluster against r²SCAN+rVV10": {"on_each_member's_sign": {"agree": 2, "disagree": 0}, "on_each_pair's_order": {"agree": 1, "disagree": 0}, "mean_difference": 0.01, "mean_absolute_difference_as_percent_of_the_mean_size": 1.1, "mean_absolute_difference_in_changes_between_members_as_percent_of_their_mean_size": 8.7}}}, {"quantity": "the adsorption energy, in eV", "methods_and_checks": ["Plane-wave PAW DFT on slabs in VASP 6.6.1, with no zero-point terms. A learned potential proposed the structures, r²SCAN+rVV10 converged them, and any other method is a single point on those. This sort of step missed our check against measurements. Against 4 measured apparent activation energies, of silanes with silica's OH and of water with Al–CH₃, with zero-point terms added, r²SCAN+rVV10 was off by 0.27 eV on average (31% of their mean size), and too low in 2. On the same structures the error was 0.26 eV (30%) in HSE06-D3(BJ), 0.28 eV (33%) in rev-vdW-DF2, 0.48 eV (56%) in RPBE. Of 5 differences over 0.3 eV between those cases, r²SCAN+rVV10 had the right sign in 3, and was off by 0.45 eV (55%) on average. One reference was measured in supercritical CO₂, and one is our slope through two measured rates. No barrier of a metal precursor, or on a nitride, was checked. As a rough test of energies, one molecule's ligand exchanges in r²SCAN+rVV10 released this share of a whole cycle's measured heat, which includes the film's condensation: 72% for Al₂O₃. These checks, and any counts of repeated searches, are from calculations in our DFT code, another code. On our DFT code's structures for 81 cases, VASP's barriers and energies differed from that code's by a mean 0.016 eV in r²SCAN+rVV10 (1.4% of their mean size), by 0.009 eV or less in HSE06-D3(BJ) and RPBE (under 1%), and by 0.031 eV in rev-vdW-DF2 (3%). In the 38 quickest of 64 cases that were repeated whole, r²SCAN+rVV10's values differed by a median 0.013 eV (1%). But three of those searches ended with another path or site, and had values up to fourfold, or 1.5 eV, apart. RPBE has no dispersion term, so can put a state that dispersion binds, as it does a large adsorbed molecule, far too high. The methods' agreement is therefore also counted without it. A value “on a cluster” is a hybrid's on the slab, corrected to the named method on a cluster that is cut from it, and so isn't independent of that hybrid's."], "members": [{"member": "Ge", "r²SCAN+rVV10": -1.25, "CCSD(T) on a cluster": -1.17, "HSE06-D3(BJ)": -1.29, "rev-vdW-DF2": -1.17, "RPBE": -0.15, "ωB97M-V on a cluster": -1.2}, {"member": "Si", "r²SCAN+rVV10": -1.22, "CCSD(T) on a cluster": -1.15, "HSE06-D3(BJ)": -1.27, "rev-vdW-DF2": -1.15, "RPBE": -0.15, "ωB97M-V on a cluster": -1.17}], "agreement": {"margin": 0.03, "all methods but CCSD(T) on a cluster and RPBE and ωB97M-V on a cluster": {"on_each_member's_sign": {"agree": 2, "disagree": 0}, "on_each_pair's_order": {"agree": 0, "disagree": 0, "too_close_to_tell": 1}}, "all methods": {"on_each_member's_sign": {"agree": 2, "disagree": 0}, "on_each_pair's_order": {"agree": 0, "disagree": 0, "too_close_to_tell": 1}}, "HSE06-D3(BJ) against r²SCAN+rVV10": {"on_each_member's_sign": {"agree": 2, "disagree": 0}, "on_each_pair's_order": {"agree": 0, "disagree": 0, "too_close_to_tell": 1}, "mean_difference": -0.045, "mean_absolute_difference_as_percent_of_the_mean_size": 3.6, "mean_absolute_difference_in_changes_between_members_as_percent_of_their_mean_size": 33.3}, "rev-vdW-DF2 against r²SCAN+rVV10": {"on_each_member's_sign": {"agree": 2, "disagree": 0}, "on_each_pair's_order": {"agree": 0, "disagree": 0, "too_close_to_tell": 1}, "mean_difference": 0.075, "mean_absolute_difference_as_percent_of_the_mean_size": 6.1, "mean_absolute_difference_in_changes_between_members_as_percent_of_their_mean_size": 33.3}, "CCSD(T) on a cluster against r²SCAN+rVV10": {"on_each_member's_sign": {"agree": 2, "disagree": 0}, "on_each_pair's_order": {"agree": 0, "disagree": 0, "too_close_to_tell": 1}, "mean_difference": 0.075, "mean_absolute_difference_as_percent_of_the_mean_size": 6.1, "mean_absolute_difference_in_changes_between_members_as_percent_of_their_mean_size": 33.3}, "RPBE against r²SCAN+rVV10": {"on_each_member's_sign": {"agree": 2, "disagree": 0}, "on_each_pair's_order": {"agree": 0, "disagree": 0, "too_close_to_tell": 1}, "mean_difference": 1.08, "mean_absolute_difference_as_percent_of_the_mean_size": 87.9, "mean_absolute_difference_in_changes_between_members_as_percent_of_their_mean_size": 100.0}, "ωB97M-V on a cluster against r²SCAN+rVV10": {"on_each_member's_sign": {"agree": 2, "disagree": 0}, "on_each_pair's_order": {"agree": 0, "disagree": 0, "too_close_to_tell": 1}, "mean_difference": 0.05, "mean_absolute_difference_as_percent_of_the_mean_size": 4.0, "mean_absolute_difference_in_changes_between_members_as_percent_of_their_mean_size": 0.0}}}, {"quantity": "the reaction energy, in eV", "methods_and_checks": ["Plane-wave PAW DFT on slabs in VASP 6.6.1, with no zero-point terms. A learned potential proposed the structures, r²SCAN+rVV10 converged them, and any other method is a single point on those. This sort of step missed our check against measurements. Against 4 measured apparent activation energies, of silanes with silica's OH and of water with Al–CH₃, with zero-point terms added, r²SCAN+rVV10 was off by 0.27 eV on average (31% of their mean size), and too low in 2. On the same structures the error was 0.26 eV (30%) in HSE06-D3(BJ), 0.28 eV (33%) in rev-vdW-DF2, 0.48 eV (56%) in RPBE. Of 5 differences over 0.3 eV between those cases, r²SCAN+rVV10 had the right sign in 3, and was off by 0.45 eV (55%) on average. One reference was measured in supercritical CO₂, and one is our slope through two measured rates. No barrier of a metal precursor, or on a nitride, was checked. As a rough test of energies, one molecule's ligand exchanges in r²SCAN+rVV10 released this share of a whole cycle's measured heat, which includes the film's condensation: 72% for Al₂O₃. These checks, and any counts of repeated searches, are from calculations in our DFT code, another code. On our DFT code's structures for 81 cases, VASP's barriers and energies differed from that code's by a mean 0.016 eV in r²SCAN+rVV10 (1.4% of their mean size), by 0.009 eV or less in HSE06-D3(BJ) and RPBE (under 1%), and by 0.031 eV in rev-vdW-DF2 (3%). In the 38 quickest of 64 cases that were repeated whole, r²SCAN+rVV10's values differed by a median 0.013 eV (1%). But three of those searches ended with another path or site, and had values up to fourfold, or 1.5 eV, apart. RPBE has no dispersion term, so can put a state that dispersion binds, as it does a large adsorbed molecule, far too high. The methods' agreement is therefore also counted without it. A value “on a cluster” is a hybrid's on the slab, corrected to the named method on a cluster that is cut from it, and so isn't independent of that hybrid's."], "members": [{"member": "Ge", "r²SCAN+rVV10": -0.48, "HSE06-D3(BJ)": -0.56, "rev-vdW-DF2": -0.41, "RPBE": 0.12}, {"member": "Si", "r²SCAN+rVV10": -1.01, "HSE06-D3(BJ)": -1.08, "rev-vdW-DF2": -0.92, "RPBE": -0.39}], "agreement": {"margin": 0.03, "all methods but RPBE": {"on_each_member's_sign": {"agree": 2, "disagree": 0}, "on_each_pair's_order": {"agree": 1, "disagree": 0}}, "all methods": {"on_each_member's_sign": {"agree": 1, "disagree": 1}, "on_each_pair's_order": {"agree": 1, "disagree": 0}}, "HSE06-D3(BJ) against r²SCAN+rVV10": {"on_each_member's_sign": {"agree": 2, "disagree": 0}, "on_each_pair's_order": {"agree": 1, "disagree": 0}, "mean_difference": -0.075, "mean_absolute_difference_as_percent_of_the_mean_size": 10.1, "mean_absolute_difference_in_changes_between_members_as_percent_of_their_mean_size": 1.9}, "rev-vdW-DF2 against r²SCAN+rVV10": {"on_each_member's_sign": {"agree": 2, "disagree": 0}, "on_each_pair's_order": {"agree": 1, "disagree": 0}, "mean_difference": 0.08, "mean_absolute_difference_as_percent_of_the_mean_size": 10.7, "mean_absolute_difference_in_changes_between_members_as_percent_of_their_mean_size": 3.8}, "RPBE against r²SCAN+rVV10": {"on_each_member's_sign": {"agree": 1, "disagree": 1}, "on_each_pair's_order": {"agree": 1, "disagree": 0}, "mean_difference": 0.61, "mean_absolute_difference_as_percent_of_the_mean_size": 81.9, "mean_absolute_difference_in_changes_between_members_as_percent_of_their_mean_size": 3.8}}}]}